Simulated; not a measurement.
{"material": "amorphous Ho₀.₉Ge₀.₁O₁.₅₅ on monolayer WSe₂", "family": "amorphous insulators on monolayer channels", "design": {"channel": "WSe2", "host": "Ho", "guest": "Ge", "share": 0.1, "nitrogen": 0}, "what": "one cell of amorphous Ho₀.₉Ge₀.₁O₁.₅₅", "formula": "Ho36Ge4O62", "method": "Quenched from the melt with the learned potential PET-MAD, which also gave the vibrations, and relaxed with its cell in r²SCAN (our DFT code). The gap with vibrations is from one snapshot, so its difference from the gap at rest is noisy. A gap is at Γ. It passes over one filled level for every 20 anions, and up to as many empty ones that are spread over fewer than ten atoms. The optical permittivity is from r²SCAN in VASP.", "check_against_measurements": {"summary": "This method failed its check, against 20 barriers for holes by photoemission on MoS₂ and WS₂ of one or more layers. A change of insulator was 1.31 eV off (root mean square), where 0.5 was allowed and predicting no change gives 1.28. The values were 1.0 eV off, and the worst, one each of TiO₂ and ZnO, 2.5 eV. Three changes of channel on silica were 0.95 eV off, against 0.57. Six conduction edges by internal photoemission were from 0.4 eV too low to 1.4 eV too high. These figures are from before hydrogen was tethered to the anions in the melt. The channel's gap, which the barrier for electrons subtracts, is unchecked, as are the density, the permittivity and the bonds.", "properties": {}}, "known_limit": "Where our DFT code holds a lanthanide's 4f shell in the core, it uses pslibrary's PAW files with an added f projector. That projector was set by agreement with VASP, so a repeat in VASP isn't wholly independent.", "caveats": ["The learned potential treated Ho as Y. DFT has Ho with its 4f shell in the core, so the edges leave out any 4f levels.", "By our own rule, a cell is partly crystallised if its cations' strongest Bragg peak is over half a perfect crystal's. Glassy ones have 0.15 to 0.4 of it, and some lie between.", "The hybrid's gaps of these glasses can miss those of real films by about 2 eV either way. Silica's is 9.9 eV against a measured 8.9 (Afanas'ev and Stesmans, 2000)."], "quench_ps": 14.1, "partly_crystallised": false, "density_g_cm3": 8.209, "optical_permittivity_zz": 3.736, "gap_ev": {"r2scan": 4.002, "hse06": 5.01, "dielectric_dependent_pbe0": 5.91, "dielectric_dependent_pbe0_with_vibrations": 5.672}, "cations": {"Ge": {"anions_around": 4.0, "median_bond_angstrom": 1.761}, "Ho": {"anions_around": 6.5, "median_bond_angstrom": 2.28}}, "largest_force_left_ev_angstrom": 0.053, "structure_from_learned_potential": {"lattice_angstrom": [[11.479, 0.0, 0.0], [0.0, 11.479, 0.0], [0.0, 0.0, 11.479]], "sites_fractional": [["O", 0.6029, 0.4036, 0.3051], ["Ho", 0.792, 0.5439, 0.6103], ["Ho", 0.7284, 0.2795, 0.8418], ["Ho", 0.7126, 0.5103, 0.1834], ["O", 0.0934, 0.5426, 0.2894], ["O", 0.7203, 0.8172, 0.9165], ["O", 0.4798, 0.8318, 0.7426], ["Ho", 0.7196, 0.3141, 0.4253], ["Ho", 0.9725, 0.2618, 0.6185], ["Ho", 0.5197, 0.7265, 0.8907], ["O", 0.8356, 0.4434, 0.7889], ["O", 0.6574, 0.1504, 0.3294], ["Ho", 0.4817, 0.4277, 0.9789], ["Ho", 0.218, 0.1635, 0.1277], ["O", 0.3979, 0.178, 0.6697], ["O", 0.1103, 0.5375, 0.0523], ["O", 0.9944, 0.7979, 0.2765], ["O", 0.4177, 0.1022, 0.188], ["Ho", 0.2439, 0.3195, 0.4425], ["O", 0.8848, 0.0187, 0.9932], ["Ho", 0.52, 0.0998, 0.0224], ["Ge", 0.0152, 0.777, 0.8494], ["O", 0.1669, 0.0014, 0.2427], ["O", 0.4694, 0.6647, 0.5476], ["O", 0.3592, 0.5512, 0.0822], ["Ho", 0.9845, 0.6436, 0.1504], ["O", 0.8658, 0.5374, 0.0421], ["Ho", 0.6017, 0.7966, 0.5795], ["O", 0.5508, 0.8199, 0.0665], ["Ho", 0.2206, 0.1181, 0.6739], ["O", 0.1014, 0.4043, 0.5342], ["O", 0.4151, 0.193, 0.4212], ["Ho", 0.8072, 0.7773, 0.3433], ["O", 0.5951, 0.2752, 0.0693], ["O", 0.3921, 0.0408, 0.8969], ["O", 0.8058, 0.8073, 0.1482], ["O", 0.1335, 0.1613, 0.5164], ["Ho", 0.7494, 0.0442, 0.495], ["O", 0.3488, 0.3092, 0.0912], ["O", 0.2025, 0.8778, 0.4422], ["O", 0.261, 0.9442, 0.7106], ["Ho", 0.791, 0.1763, 0.1529], ["Ho", 0.5097, 0.0157, 0.3538], ["O", 0.9314, 0.0763, 0.2325], ["Ho", 0.9943, 0.9339, 0.1226], ["O", 0.5693, 0.6362, 0.2655], ["Ge", 0.2513, 0.8844, 0.2951], ["O", 0.673, 0.0152, 0.0999], ["O", 0.5636, 0.3744, 0.8146], ["Ge", 0.4752, 0.2433, 0.556], ["O", 0.9211, 0.677, 0.7785], ["O", 0.1277, 0.4885, 0.8222], ["Ho", 0.4986, 0.5312, 0.4069], ["O", 0.0996, 0.2763, 0.0285], ["O", 0.8877, 0.1715, 0.4719], ["O", 0.8575, 0.1624, 0.7537], ["O", 0.857, 0.2675, 0.9843], ["O", 0.1379, 0.0258, 0.0033], ["O", 0.3551, 0.427, 0.3221], ["Ho", 0.0051, 0.1482, 0.9176], ["O", 0.4721, 0.9483, 0.5399], ["O", 0.6487, 0.6331, 0.7406], ["O", 0.8274, 0.341, 0.257], ["O", 0.0223, 0.7767, 0.0011], ["O", 0.4025, 0.8762, 0.2862], ["Ho", 0.4757, 0.28, 0.2392], ["Ho", 0.7887, 0.9904, 0.8303], ["Ho", 0.77, 0.6029, 0.8913], ["Ho", 0.106, 0.5587, 0.6522], ["O", 0.7617, 0.713, 0.5249], ["O", 0.2274, 0.6533, 0.5506], ["Ho", 0.3282, 0.8092, 0.5913], ["Ho", 0.4245, 0.7161, 0.1648], ["O", 0.2293, 0.7441, 0.2358], ["Ho", 0.974, 0.4136, 0.3537], ["O", 0.3459, 0.7685, 0.9779], ["Ho", 0.2566, 0.9121, 0.8995], ["O", 0.7318, 0.9291, 0.6545], ["O", 0.1585, 0.7433, 0.806], ["Ho", 0.1135, 0.6962, 0.4009], ["Ho", 0.2418, 0.6065, 0.9281], ["O", 0.1465, 0.2879, 0.2825], ["Ho", 0.495, 0.0225, 0.7328], ["O", 0.6302, 0.0972, 0.852], ["O", 0.6637, 0.901, 0.3996], ["O", 0.637, 0.4656, 0.5377], ["O", 0.9067, 0.9248, 0.4677], ["O", 0.6176, 0.5639, 0.0068], ["O", 0.8692, 0.401, 0.5156], ["Ho", 0.5072, 0.506, 0.6888], ["O", 0.41, 0.5658, 0.8418], ["O", 0.9713, 0.907, 0.779], ["O", 0.4127, 0.3847, 0.5585], ["Ho", 0.8989, 0.8136, 0.6167], ["Ho", 0.9983, 0.4206, 0.9477], ["Ge", 0.6957, 0.8673, 0.0641], ["O", 0.8499, 0.5889, 0.2892], ["O", 0.0934, 0.2122, 0.7624], ["Ho", 0.227, 0.4443, 0.1736], ["O", 0.9827, 0.6563, 0.5407], ["O", 0.6208, 0.198, 0.5703], ["Ho", 0.0287, 0.0539, 0.3918]]}, "structure_after_r2scan": {"lattice_angstrom": [[11.337, 0.279, 0.261], [0.279, 11.351, -0.272], [0.261, -0.272, 11.369]], "sites_fractional": [["O", 0.6029, 0.4056, 0.3012], ["Ho", 0.7874, 0.5418, 0.5893], ["Ho", 0.7317, 0.2757, 0.8375], ["Ho", 0.7127, 0.5035, 0.1766], ["O", 0.0929, 0.5458, 0.2832], ["O", 0.7348, 0.7989, 0.9158], ["O", 0.4553, 0.8421, 0.7632], ["Ho", 0.7196, 0.3023, 0.4087], ["Ho", 0.9574, 0.2773, 0.6144], ["Ho", 0.5252, 0.725, 0.8925], ["O", 0.8473, 0.4276, 0.7547], ["O", 0.6423, 0.1604, 0.2882], ["Ho", 0.4901, 0.4296, 0.974], ["Ho", 0.2292, 0.1522, 0.1288], ["O", 0.3899, 0.1924, 0.6794], ["O", 0.117, 0.5232, 0.0483], ["O", 0.9943, 0.7995, 0.2789], ["O", 0.4173, 0.1012, 0.1924], ["Ho", 0.236, 0.3199, 0.4361], ["O", 0.8969, 0.018, 0.0055], ["Ho", 0.5161, 0.1201, 0.0212], ["Ge", 0.0264, 0.7793, 0.8496], ["O", 0.1694, 0.0005, 0.2513], ["O", 0.4629, 0.6711, 0.5595], ["O", 0.3613, 0.5493, 0.0836], ["Ho", 0.9814, 0.6374, 0.1443], ["O", 0.8759, 0.5271, 0.0271], ["Ho", 0.5896, 0.8051, 0.5818], ["O", 0.5541, 0.8139, 0.0727], ["Ho", 0.2099, 0.1416, 0.6722], ["O", 0.0954, 0.4061, 0.5419], ["O", 0.4065, 0.1963, 0.4269], ["Ho", 0.8085, 0.7878, 0.3513], ["O", 0.6103, 0.2878, 0.0556], ["O", 0.3845, 0.0579, 0.9109], ["O", 0.8064, 0.8111, 0.1555], ["O", 0.122, 0.1657, 0.5147], ["Ho", 0.7576, 0.0512, 0.5556], ["O", 0.3655, 0.298, 0.0821], ["O", 0.1914, 0.8862, 0.4564], ["O", 0.2422, 0.9715, 0.7214], ["Ho", 0.7957, 0.1657, 0.1398], ["Ho", 0.5151, 0.0246, 0.365], ["O", 0.9286, 0.0721, 0.2416], ["Ho", 0.007, 0.9301, 0.1301], ["O", 0.5657, 0.633, 0.2668], ["Ge", 0.2576, 0.8888, 0.312], ["O", 0.6765, 0.0105, 0.0532], ["O", 0.5712, 0.3761, 0.8007], ["Ge", 0.4649, 0.2519, 0.5607], ["O", 0.9434, 0.6689, 0.7798], ["O", 0.1503, 0.492, 0.8166], ["Ho", 0.4906, 0.5344, 0.4077], ["O", 0.1127, 0.2617, 0.0218], ["O", 0.8751, 0.1676, 0.4759], ["O", 0.8338, 0.1408, 0.7234], ["O", 0.867, 0.2542, 0.9675], ["O", 0.145, 0.0129, 0.0126], ["O", 0.3525, 0.4264, 0.3227], ["Ho", 0.0192, 0.1312, 0.9194], ["O", 0.4564, 0.9523, 0.5529], ["O", 0.6537, 0.6311, 0.7376], ["O", 0.8293, 0.3353, 0.24], ["O", 0.0385, 0.7652, 0.0008], ["O", 0.4109, 0.8815, 0.3007], ["Ho", 0.4822, 0.2803, 0.2398], ["Ho", 0.7773, 0.9896, 0.8564], ["Ho", 0.7822, 0.5898, 0.8802], ["Ho", 0.1044, 0.5635, 0.6539], ["O", 0.7519, 0.7143, 0.5194], ["O", 0.2204, 0.6584, 0.5472], ["Ho", 0.3095, 0.8151, 0.6053], ["Ho", 0.4261, 0.7146, 0.1684], ["O", 0.2413, 0.744, 0.2524], ["Ho", 0.9716, 0.4127, 0.3303], ["O", 0.3496, 0.7689, 0.9905], ["Ho", 0.2744, 0.9111, 0.8982], ["O", 0.7148, 0.9143, 0.685], ["O", 0.176, 0.7515, 0.7976], ["Ho", 0.1092, 0.698, 0.4014], ["Ho", 0.2435, 0.6133, 0.9347], ["O", 0.1487, 0.2907, 0.2748], ["Ho", 0.4823, 0.0324, 0.7403], ["O", 0.6204, 0.1101, 0.845], ["O", 0.6694, 0.9224, 0.4244], ["O", 0.6336, 0.4629, 0.527], ["O", 0.9074, 0.9181, 0.4938], ["O", 0.6259, 0.5609, 0.9998], ["O", 0.8672, 0.3964, 0.4877], ["Ho", 0.5087, 0.5105, 0.6859], ["O", 0.4172, 0.5715, 0.8483], ["O", 0.963, 0.9052, 0.7878], ["O", 0.4049, 0.3971, 0.5615], ["Ho", 0.8836, 0.8015, 0.6319], ["Ho", 0.0254, 0.4033, 0.9291], ["Ge", 0.6981, 0.8558, 0.0637], ["O", 0.8471, 0.5867, 0.2797], ["O", 0.0691, 0.2359, 0.7693], ["Ho", 0.2343, 0.4392, 0.1683], ["O", 0.9727, 0.6483, 0.5374], ["O", 0.6113, 0.1944, 0.5505], ["Ho", 0.0205, 0.0428, 0.4026]]}, "run_times": ["r²SCAN and HSE06 on the channel in our DFT code, 2 runs (3 to 12 atoms): 24 to 45 s each on 16 vCPUs (AMD EPYC, Intel Xeon).", "melt, quench and vibrations of the glass with PET-MAD, 6 runs (102 atoms): 1,863 to 2,447 s each on 4 vCPUs (AMD EPYC).", "r²SCAN relaxation of the glass in our DFT code, 6 runs (102 atoms): 233 to 535 s each on 16 vCPUs (AMD EPYC, Intel Xeon).", "levels of the glass in our DFT code, once with HSE06 and twice with dielectric-dependent PBE0, 6 runs (102 atoms): 219 to 376 s each on 16 vCPUs (AMD EPYC).", "melt and quench of the film with PET-MAD, 16 runs (132 atoms): 800 to 4,768 s each on 4 vCPUs (AMD EPYC, Intel Xeon).", "relaxation of the sheet on the film with PET-MAD and D3, 16 runs (168 atoms): 391 to 791 s each on 4 vCPUs (AMD EPYC).", "r²SCAN+rVV10 relaxation of the stack in our DFT code, 16 runs (168 atoms): 92 to 549 s each on 16 vCPUs (AMD EPYC, Intel Xeon)."]}